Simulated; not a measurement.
{"formula": "Fe3Al", "space_group": "Fm-3m", "property": "surface energy and work function", "of": {"face": "(1 1 1)", "termination": "half a plane of Fe, with Fe at 0.84 Å and Al at 1.67 Å beneath it as cut"}, "method": {"name": "r²SCAN on a slab", "program": "dft", "known_error": "In our r²SCAN tests on four faces of Fe and Ni, work functions were 0.25 to 1.0 eV too low, and Fe's mean surface energy matched measurement; other magnets' are untested."}, "notes": ["The slab was started in the crystal's magnetic order, and no other was tried at the face.", "The surface stress is rough: in our test on one face of a metal, it went from 0.8 to 1.9 N/m with the mesh and the thickness.", "The moments are sizes, for each element's outermost atoms, however deep those lie. Each is within a sphere whose radius is about 0.4 of its atom's shortest bond, so a change in that bond at the face changes the value by that alone.", "The cut leaves half of one plane on each side, and a face that ends in a whole plane can have very different values.", "The cut breaks 48.3 Fe–Fe (2.50 to 2.89 Å) and 34.5 Fe–Al (2.50 to 2.89 Å) bonds per nm², for the two new faces together.", "The slab is bare and stoichiometric. A learned potential (PET-OMat) chose its cut and starting positions, from which r²SCAN relaxed it. A reconstruction may have been missed, and no other thickness was tried.", "The remaining notes are on the crystal's structure and ground state.", "A real form can lie above another if it is made at high pressure or temperature. DFT can also misrank two forms, as r²SCAN puts rutile above anatase, and hcp Co above bcc.", "r²SCAN puts the magnetic metals Cr, Fe and Co too low in energy beside many of their compounds, so one that has been made can seem unstable, most of all where that element is among its competing phases.", "r²SCAN can give a metal moments that are too large, or that the real one lacks, and can choose the wrong order."], "caution": "The crystal's structure or ground state is in some doubt; see the notes after the results.", "values": {"surface_energy_J_per_m2": 2.43, "work_function_eV": 3.8, "tensile_surface_stress_averaged_over_directions_N_per_m": 0.1, "outer_atoms_move_out_from_slab_middle_A": {"Fe": -0.24}, "moment_within_spheres_of_topmost_atoms_μB": {"Fe": 2.86}, "their_moment_within_spheres_in_the_crystal_μB": {"Fe": 2.64}}, "structure": {"cell": {"a": 5.785}, "sites": [["Fe", "4a", 0, 0, 0], ["Fe", "8c", 0.25, 0.25, 0.25], ["Al", "4b", 0.5, 0.5, 0.5]], "relaxed_in": "r²SCAN", "starting_structure": "a calculated one from the Materials Project", "slab": {"atoms": 32, "thickness_A": 13.4, "surface_cell": {"a": 4.09, "b": 7.08, "gamma": 90.0}}}, "ground_state": {"method": "r²SCAN", "program": "dft", "energy_above_hull_meV_per_atom": 41, "magnetic_order": "ferromagnetic"}, "notes_on_the_results": {"notes": ["Another cut of this face gives 2.48 J/m², as the mean of its two sides.", "Another cut of this face gives 2.39 J/m², as the mean of its two sides.", "The remaining notes are on the crystal's structure and ground state.", "Another structure of this formula, one from the Materials Project in space group Pm-3m, lies 34 meV per atom below the crystal."]}, "run_times": {"this_property": ["The learned potential PET-OMat, screening and relaxations of candidate slabs, 3 runs (at most 96 atoms): from 21 s (1 face) to 68 s (7 faces) on 16 vCPUs, summing to 2.1 min.", "r²SCAN relaxation in a fixed cell, 5 runs (spin-polarised, cell with vacuum): from 61 s (16 atoms, 81 k-points, 4 steps) to 17 min (32 atoms, 54 k-points, 8 steps) on 16 vCPUs, summing to 29 min.", "r²SCAN single point, 6 runs (spin-polarised): from 87 s (20 atoms, 140 k-points, cell with vacuum) to 6.5 min (32 atoms, 112 k-points, cell with vacuum) on 16 vCPUs, summing to 16 min.", "r²SCAN single point, 3 runs (4 atoms, spin-polarised): from 70 s (3,920 k-points) to 2.4 min (4,480 k-points) on 4 vCPUs (AMD EPYC), summing to 5.2 min.", "Together these used 13 vCPU-hours.", "These runs were for 5 cuts of its faces together."]}}